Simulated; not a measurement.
{"formula": "Ca2Au4Zn3Ge", "space_group": "P-4m2", "property": "optical response and colour of a metal", "method": {"name": "r²SCAN", "program": "dft", "known_error": "In our tests on 21 metals, its reflectance near 633 nm missed the measured one by 4 percentage points in the median, but by 19 to 28 in copper, TiN and AuAl₂, and in an earlier test by 38 in VN."}, "notes": ["The spectrum is that of independent particles, without local fields or spin–orbit coupling. The free electrons' damping isn't calculated, but taken as 0.1 eV. The transitions between bands are smeared by 0.1 eV, and their lifetimes, which would smooth peaks and dips, are left out.", "A reflectance is a flat surface's at normal incidence, and the colour is that of its mirror reflection in daylight. They and ε are means over polarisations. The film is free-standing and has that mean ε, and the sunlight is AM1.5G. The sphere is far smaller than the wavelength, and a value for a range is a mean over photon energy.", "r²SCAN puts the filled d bands of Au too high, so any transitions from them begin too low, in a true metal by some tenths of an eV.", "The lowest plasmon is taken as the first energy at which ε₁ rises through zero with an ε₂ under 2, or under 5 if that zero is sharp. The strongest peak of energy loss can lie far higher. Over 8 eV ε₁ often grazes zero, so the plasmon can be many eV wide, and another zero could have counted. Its energy hasn't been tested against measurement."], "structure": {"cell": {"a": 4.394, "c": 10.45}, "sites": [["Ca", "2g", 0, 0.5, 0.2517], ["Au", "1a", 0, 0, 0], ["Au", "1b", 0.5, 0.5, 0], ["Au", "2g", 0, 0.5, 0.6328], ["Zn", "1c", 0.5, 0.5, 0.5], ["Zn", "2g", 0, 0.5, 0.8711], ["Ge", "1d", 0, 0, 0.5]], "relaxed_in": "r²SCAN", "starting_structure": "a calculated one from the Alexandria database"}, "values": {"unscreened_plasma_energy_of_free_electrons_eV": 4.8, "least_unscreened_plasma_energy_over_polarisations_eV": 3.57, "polarisation_of_plasmon_and_onset": "across c", "lowest_plasmon_eV": 10.72, "interband_onset_eV": null, "reflectance_percent": {"450 nm": 72, "550 nm": 74, "633 nm": 74, "650 nm": 73}, "permittivity_at_633_nm": {"ε1": -17, "ε2": 18}, "interband_ε2": {"0.5 eV": 91, "0.75 eV": 55, "1 eV": 51, "1.25 eV": 41, "1.5 eV": 35, "2 eV": 17, "3 eV": 4.5, "5 eV": 5.5}, "plasmonic_quality_−ε1/ε2_at_633_nm": 0.95, "colour_CIELAB": {"L*": 89, "a*": -1, "b*": 2, "C*": 2}, "sunlight_absorbed_by_an_opaque_piece_percent": 26, "daylight_through_a_10_nm_film_percent": 26, "width_of_hyperbolic_range_eV": 0.0, "absorption_of_a_small_sphere_in_water_um2_per_um3": {"400 to 700 nm": 21, "700 to 1350 nm": 3.1}, "mean_interband_ε2_from_800_to_2500_nm": 52}, "ground_state": {"method": "r²SCAN", "program": "dft", "energy_above_hull_meV_per_atom": 62, "magnetic_order": "none"}, "notes_on_the_results": {"notes": ["The free electrons' plasma energy is 4.80 eV (5.3 across c and 3.6 along c). The plasmon is given for light polarised across c, where the crystal conducts best. With the transitions between bands, the lowest plasmon lies at 10.72 eV, where that polarisation's ε₁ rises through zero and ε₂, with the free electrons' part, is 1.3.", "Up to 8 eV, the mean ε₂ of the transitions between bands has a local peak of 5.5 at 4.9 eV. For light polarised across c, the ε₂ of the transitions between bands is already over 1 at 0.3 eV, the lowest energy that is looked at, so no onset is given. A clear window, in which it stays under 1 just above the plasmon, is looked for only where the plasmon lies under 5 eV.", "Between 0.5 and 5 eV, a small sphere of it in water absorbs with its most prominent peak at 3.49 eV, where its cross-section for each volume is 97 μm² per μm³ and ε is −3.4 + 3.7i for the polarisation that absorbs most. The sphere's plasmon needs ε₁ near −3.5 and a small ε₂.", "From 4.19 eV to 5.07 eV, ε₁ is negative for one polarisation and positive for another, and that is the widest of several such stretches. But to count as hyperbolic it has to be larger in size than ε₂ in both, and no such range is 0.05 eV wide. Within that stretch it comes nearest at 4.82 eV, where ε is −0.78 + 5.6i across c and 0.77 + 5.5i along c."]}, "run_times": {"this_property": ["r²SCAN single point with independent-particle optics (10 atoms, 294 k-points, 147-point k-mesh for the optics, 146 bands, k·p interpolation between the k-points): 2.9 min on 4 vCPUs (Intel Xeon)."]}}